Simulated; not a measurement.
{"formula": "LuBiO3", "space_group": "C2/c", "property": "point defect", "of": {"defect": "Sm on Bi's site"}, "method": {"name": "r²SCAN supercell at one k-point, searched from several starting structures in PBEsol, corrected for its size, and set against HSE06's band edges, with the 4f electrons of Sm held in the core, as many as Sm³⁺ has", "program": "VASP 6.6.1, with our DFT code for the band edges and the permittivity, and pydefect 0.10.1 for the correction", "known_error": "This sort of defect wasn't checked systematically, but donors' levels deeper than 0.1 eV were 0.4 eV from measured ones on average, and anion vacancies' 0.6 eV; any level at which the 4f shell of Sm gains or loses an electron is missing, and so is any charge that needs one; formation energies were 0.5 eV off for Schottky and Frenkel pairs, nearly all in halides, and a like calculation of neutral oxygen vacancies was 0.8 eV off."}, "notes": ["The band edges are HSE06's, by our DFT code, 4.1 eV apart. Aligned by the mean electrostatic potential, HSE06's valence-band top lies 0.59 eV below r²SCAN's, and its conduction-band bottom 0.20 eV above r²SCAN's, whose gap is 3.32 eV with the supercell's settings. These values leave out spin–orbit coupling, which narrows the ground state's gap by 0.31 eV. Unless it is said below, a deep level stays put while those edges move, so its depth changes by that edge's shift.", "An electron that might trap itself beside it wasn't sought. This Sm has no valence electron left to give once the defect's charge is 0, so at +2 the further holes are on the host's atoms. Only the nearest neighbours are listed, so longer bonds may be left out.", "The remaining notes are on the crystal's structure and ground state.", "With spin–orbit coupling a gap in r²SCAN is usually too narrow, so it needn't be nearer the real one than the gap without."], "caution": "Some of these results are doubtful; see the notes after them.", "structure": {"cell": {"a": 10.25, "b": 6.096, "c": 10.459, "beta": 108.45}, "sites": [["Lu", "4c", 0.25, 0.25, 0], ["Lu", "4e", 0, 0.2497, 0.25], ["Bi", "8f", 0.1362, 0.1689, 0.6347], ["O", "8f", 0.0774, 0.1713, 0.0792], ["O", "8f", 0.1489, 0.0356, 0.8274], ["O", "8f", 0.1673, 0.4593, 0.368]], "relaxed_in": "r²SCAN", "starting_structure": "a calculated one from the Alexandria database"}, "values": {"stable_charges": null, "transition_levels": null, "formation_energy_with_fermi_level_at_valence_band_top_eV": null, "formation_energy_with_fermi_level_in_mid_gap_eV": null}, "ground_state": {"method": "r²SCAN", "program": "our DFT code", "energy_above_hull_meV_per_atom": 31, "magnetic_order": "none"}, "notes_on_the_results": {"notes": ["Charges from +2 to −2 were calculated, in a supercell of 60 atoms whose images lie 10.3 Å apart. There, at one mean-value k-point, away from Γ, VASP relaxed 20 defect structures with PBEsol, and then, with r²SCAN, the best at each charge that the defect held. A relaxation stops, often at its first step in the second functional, once it is predicted to gain under 4 meV more in the first or 8 meV in the second, and that gain is counted. One that runs out of steps may have up to 50 meV left. The size correction (after Kumagai and Oba) uses a static permittivity of 14 to 41 by axis. Of two sites it is on the one that is lowest at a charge of 0, by 0.00 eV in PBEsol. Its other charges were started only there, and on another site its levels may differ.", "The defect's levels aren't settled, since at a charge of −2 the whole cell rearranged. Started from the same rearrangement, the perfect supercell gains nothing that matters in PBEsol, so the rearrangement is the defect's own, and reaches too far for this cell.", "The study goes on without counting those runs of the defect, so none of the numbers below is settled. As the Fermi level rises through the gap, the defect's charge goes from +2 to +1, then 0, then −2. (+2/+1) isn't settled: it comes out 0.45 eV above the valence-band top and 3.65 eV below the conduction-band bottom, but would move towards the trapped hole's level by as much as that one is too deep. The crossing (+2/0) doesn't depend on that, and lies 0.58 eV above the valence-band top. (+1/0) lies 0.71 eV above the valence-band top and 3.39 eV below the conduction-band bottom: its hole traps itself on and around one O (one with 1 Bi, 2 Lu and 1 Sm neighbours). That comes from the closed shell's own orbital, counted from the band edge, which avoids the self-interaction that spreads such a carrier. This level moves with that edge, so HSE06's shift is no part of its depth. In our tests a carrier that spreads this far over its neighbours came out 0.2 to 0.3 eV too deep in a cell of the usual size. This study doesn't try the perfect crystal, which may trap a hole as deeply by itself. (0/−2) lies 3.57 eV above the valence-band top and 0.53 eV below the conduction-band bottom. It takes more than one electron at once (negative U), and there the charge −1 lies 0.16 eV higher.", "At a charge of 0, it has 6 O at 2.28 to 2.74 Å, where Bi had 4 O at 2.14 to 2.59 Å, and lies 0.3 Å off the site. At a charge of +2, it has 7 O at 2.33 to 2.70 Å, where Bi had 4 O at 2.14 to 2.59 Å, and lies 0.6 Å off the site, and one O atom has moved 1.1 Å off its site, and two O have formed a bond of 1.51 Å. At a charge of −2, it has 7 O at 2.32 to 2.70 Å, where Bi had 4 O at 2.14 to 2.59 Å, and one O atom has moved 1.3 Å off its site. At a charge of +1 the defect has the trapped hole. 27% of its orbital is on one O, with 21% on one Bi and 28% in all on two more O nearby. The first O's 2 bonds to Lu, of 2.16 to 2.21 Å, lengthen by 0.07 Å, its bond to Sm, of 2.40 Å, lengthens by 0.23 Å, and its bond to Bi, of 2.46 Å, shortens by 0.21 Å. The O moves 0.23 Å relative to those neighbours.", "Formation energy, not settled: 0.49 eV with the Fermi level in mid-gap (−0.67 eV at the valence-band top and −0.56 eV at the conduction-band bottom), under the conditions of growth that favour the defect most, with chemical potentials, counted from the elements at 0 K, of −7.70 eV for Sm and −1.56 eV for Bi, in equilibrium with solid Bi₂O₃ from the Materials Project and solid SmBiO₃ from Alexandria. Where the energy is below zero, the defect would form until it had moved the Fermi level. These energies put the crystal 31 meV per atom above its competing phases of other formulas, so it is taken as level with them, which narrows the chemical potentials' range or fixes them.", "At a charge of +1 the defect can capture an electron from the conduction-band bottom, which frees 3.39 eV. Its luminescence isn't settled, since its levels aren't, so these numbers are only for information. The atoms then move, by 4.0 amu^½ Å in mass-weighted distance, and give 0.79 eV to phonons, so the emission peaks at 2.60 eV. Of that relaxation, 0.30 eV is the correction for the cell's size, mostly for the ions' polarisation beyond it. The motion and its forces are only those within the cell. By the forces that set off that motion, the phonons' mean energy is 50 meV, and so the Huang–Rhys factor is 16. That makes the band 0.47 eV wide at half its height in the cold, and 0.54 eV at 300 K. The two states' parabolas cross 2.1 eV up, which is the classical barrier to capture without light. Any error in HSE06's gap passes into these energies.", "At a charge of −2 at least one starting structure didn't settle, or rearranged the whole cell, and is left out. The 4f electrons of Sm are held in the core, so any band edge, level or trapping that they would bring is left out.", "These further numbers aren't settled. Another state at a charge of −2 isn't counted, since the whole cell rearranged. If it is counted, then by r²SCAN's own states, at +2, 0, −1 and −2, without the trapped one, (0/−2) lies 0.64 eV below the conduction-band bottom.", "The remaining notes are on the crystal's structure and ground state.", "The crystal's relaxation began in space group Cc with 20 atoms in the primitive cell, and ended within 0.03 Å of the higher symmetry of space group C2/c.", "Without spin–orbit coupling, a wide gap in r²SCAN of an oxide of Bi is typically within about 10% of the measured edge of absorption."]}, "run_times": {"this_property": ["Our DFT code, r²SCAN single point (20 atoms, 32 k-points): 19 s on 4 vCPUs (Intel Xeon).", "Our DFT code, r²SCAN single point (20 atoms, 120 k-points): 14 s on 16 vCPUs (AMD EPYC).", "Our DFT code, HSE06 single point with band energies (20 atoms, 18 k-points, bands at 4 k-points): 99 s on 16 vCPUs (AMD EPYC).", "Our DFT code, r²SCAN single point with band energies (20 atoms, 64 k-points, bands at 4 k-points): 33 s on 4 vCPUs (Intel Xeon).", "Our DFT code, r²SCAN DFPT Γ-point phonons, permittivity and Born charges with their ground state (20 atoms, 32 k-points, further k-points of its own for the field's response): 71 s on 16 vCPUs (AMD EPYC).", "Our DFT code, r²SCAN DFPT Γ-point phonons with their ground state (20 atoms, 108 k-points): 2.6 min on 16 vCPUs (AMD EPYC).", "pydefect, finite-size charge corrections, 25 runs: 2 to 5 s each on 4 vCPUs, summing to 60 s.", "Its runs, timed or not, include those on the perfect crystal, and any on an element, but not those behind its hull of competing phases."]}}